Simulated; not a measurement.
{"material": "amorphous Ti₀.₈Zn₀.₂O₁.₈ on monolayer WS₂", "family": "amorphous insulators on monolayer channels", "design": {"channel": "WS2", "host": "Ti", "guest": "Zn", "share": 0.2, "nitrogen": 0}, "what": "one cell of amorphous Ti₀.₈Zn₀.₂O₁.₈", "formula": "Ti32Zn8O72", "method": "Quenched from the melt with the learned potential PET-MAD, which also gave the vibrations, and relaxed with its cell in r²SCAN (our DFT code). The gap with vibrations is from one snapshot, so its difference from the gap at rest is noisy. A gap is at Γ. It passes over one filled level for every 20 anions, and up to as many empty ones that are spread over fewer than ten atoms. The number of empty levels that are passed over is 0 in r²SCAN, 0 in HSE06, and in dielectric-dependent PBE0 0 at rest and 1 in the snapshot. So those four gaps may not all end on the same level. With no empty level passed over in each, and the same filled ones, the gaps would be 3.22, 4.45, 4.88 and 4.41 eV. Our DFT code is version 0.2.0, and VASP is version 6.6.1, in our patched build r10. PET-MAD gives forces in two ways, as the gradient of its energy and by a quicker direct prediction, which needn't agree with it. This cell was quenched with the gradient, and the glasses in the method's own check against measurements with the direct forces. The optical permittivity is from r²SCAN in VASP.", "check_against_measurements": {"summary": "This method failed its check, against 20 barriers for holes by photoemission on MoS₂ and WS₂ of one or more layers. A change of insulator was 1.31 eV off (root mean square), where 0.5 was allowed and predicting no change gives 1.28. The values were 1.0 eV off, and the worst, one each of TiO₂ and ZnO, 2.5 eV. Three changes of channel on silica were 0.95 eV off, against 0.57. Six conduction edges by internal photoemission were from 0.4 eV too low to 1.4 eV too high. These figures are from before hydrogen was tethered to the anions in the melt. The channel's gap, which the barrier for electrons subtracts, is unchecked, as are the density, the permittivity and the bonds.", "properties": {}}, "caveats": ["By our own rule, a cell is partly crystallised if its cations' strongest Bragg peak is over half a perfect crystal's. Glassy ones have 0.15 to 0.4 of it, and some lie between.", "The hybrid's gaps of these glasses can miss those of real films by about 2 eV either way. Silica's is 9.9 eV against a measured 8.9 (Afanas'ev and Stesmans, 2000)."], "quench_ps": 14.1, "partly_crystallised": false, "density_g_cm3": 3.794, "optical_permittivity_zz": 4.644, "gap_ev": {"r2scan": 3.216, "hse06": 4.448, "dielectric_dependent_pbe0": 4.88, "dielectric_dependent_pbe0_with_vibrations": 4.55}, "cations": {"Ti": {"anions_around": 5.312, "median_bond_angstrom": 1.919}, "Zn": {"anions_around": 4.25, "median_bond_angstrom": 1.989}}, "largest_force_left_ev_angstrom": 0.031, "structure_from_learned_potential": {"lattice_angstrom": [[11.315, 0.0, 0.0], [0.0, 11.315, 0.0], [0.0, 0.0, 11.315]], "sites_fractional": [["O", 0.8826, 0.9992, 0.3699], ["Ti", 0.6236, 0.3219, 0.2846], ["Ti", 0.9667, 0.5082, 0.9771], ["Ti", 0.9845, 0.1, 0.6256], ["Ti", 0.8414, 0.5292, 0.2534], ["O", 0.4652, 0.3043, 0.3832], ["O", 0.0645, 0.0267, 0.157], ["O", 0.2838, 0.2859, 0.0246], ["Ti", 0.4642, 0.415, 0.4991], ["O", 0.1527, 0.4, 0.4273], ["O", 0.6051, 0.1927, 0.6602], ["Zn", 0.0294, 0.0943, 0.3239], ["Ti", 0.3796, 0.1722, 0.308], ["O", 0.7129, 0.2705, 0.1507], ["O", 0.7052, 0.2659, 0.8927], ["O", 0.5025, 0.2177, 0.188], ["O", 0.9851, 0.5459, 0.3231], ["O", 0.605, 0.8763, 0.2366], ["O", 0.2496, 0.2123, 0.2331], ["Ti", 0.5396, 0.0467, 0.6557], ["Ti", 0.6597, 0.758, 0.1496], ["Ti", 0.3887, 0.7008, 0.504], ["Ti", 0.8999, 0.7601, 0.6174], ["Ti", 0.5835, 0.2293, 0.0507], ["O", 0.6596, 0.6002, 0.0252], ["O", 0.6844, 0.8258, 0.9817], ["Zn", 0.0595, 0.2902, 0.838], ["O", 0.1242, 0.1456, 0.9328], ["O", 0.5473, 0.6919, 0.8134], ["Ti", 0.3904, 0.6053, 0.8125], ["O", 0.2919, 0.8261, 0.1505], ["Ti", 0.01, 0.7634, 0.9167], ["O", 0.465, 0.8895, 0.0311], ["O", 0.0408, 0.7858, 0.2933], ["O", 0.9248, 0.9452, 0.6186], ["O", 0.2757, 0.1655, 0.4582], ["Zn", 0.2044, 0.7601, 0.7045], ["O", 0.0217, 0.2511, 0.2086], ["Zn", 0.8738, 0.8249, 0.3102], ["O", 0.5406, 0.3793, 0.0032], ["Ti", 0.707, 0.6656, 0.8844], ["O", 0.2978, 0.7493, 0.8615], ["Ti", 0.0422, 0.0261, 0.0016], ["Ti", 0.6022, 0.8054, 0.6949], ["O", 0.8746, 0.6574, 0.9248], ["O", 0.7208, 0.0211, 0.8473], ["O", 0.5132, 0.691, 0.1672], ["O", 0.5209, 0.9342, 0.7798], ["Ti", 0.7888, 0.9519, 0.0242], ["Ti", 0.1591, 0.3099, 0.1382], ["O", 0.2191, 0.6514, 0.4005], ["O", 0.7125, 0.5187, 0.7999], ["O", 0.3363, 0.2269, 0.789], ["O", 0.333, 0.6437, 0.6622], ["O", 0.5429, 0.4557, 0.2232], ["Ti", 0.8026, 0.9757, 0.505], ["O", 0.0814, 0.624, 0.9958], ["O", 0.6121, 0.4027, 0.5509], ["O", 0.6472, 0.9492, 0.5856], ["O", 0.8772, 0.4638, 0.1044], ["O", 0.2938, 0.9971, 0.9202], ["O", 0.8146, 0.8014, 0.4879], ["O", 0.772, 0.6761, 0.2453], ["O", 0.2597, 0.8366, 0.5565], ["O", 0.8859, 0.1164, 0.0072], ["O", 0.4558, 0.4557, 0.7615], ["O", 0.5306, 0.74, 0.5741], ["Ti", 0.2502, 0.0081, 0.5319], ["Ti", 0.1416, 0.525, 0.333], ["Ti", 0.519, 0.5356, 0.0896], ["O", 0.1462, 0.051, 0.6434], ["O", 0.6774, 0.216, 0.4023], ["O", 0.9457, 0.436, 0.8284], ["O", 0.0379, 0.1858, 0.4904], ["O", 0.7541, 0.765, 0.7362], ["O", 0.8302, 0.3499, 0.6183], ["Ti", 0.1732, 0.2777, 0.5259], ["Ti", 0.5556, 0.9849, 0.9433], ["Ti", 0.3042, 0.8547, 0.983], ["Zn", 0.5957, 0.3937, 0.8389], ["O", 0.6569, 0.0547, 0.0553], ["O", 0.3296, 0.3649, 0.5777], ["O", 0.1934, 0.4653, 0.1867], ["O", 0.1438, 0.3153, 0.686], ["O", 0.8894, 0.5998, 0.6248], ["O", 0.9261, 0.9107, 0.9316], ["O", 0.7534, 0.424, 0.325], ["O", 0.2458, 0.4974, 0.8276], ["O", 0.3899, 0.5691, 0.9921], ["O", 0.4092, 0.0285, 0.5761], ["Ti", 0.137, 0.7959, 0.4258], ["Ti", 0.3059, 0.1618, 0.9286], ["Ti", 0.3031, 0.3756, 0.7384], ["Zn", 0.2259, 0.5177, 0.0041], ["O", 0.0438, 0.7612, 0.7656], ["O", 0.4028, 0.0181, 0.2812], ["O", 0.8219, 0.1269, 0.5677], ["O", 0.4787, 0.1312, 0.9497], ["O", 0.0404, 0.751, 0.5366], ["O", 0.0772, 0.3819, 0.9967], ["Ti", 0.4388, 0.8621, 0.236], ["Ti", 0.8045, 0.1505, 0.8601], ["O", 0.434, 0.5603, 0.4449], ["O", 0.9434, 0.1711, 0.7675], ["Ti", 0.7055, 0.2638, 0.5512], ["Zn", 0.1338, 0.8714, 0.185], ["Ti", 0.8425, 0.4755, 0.7086], ["Zn", 0.8759, 0.2608, 0.1331], ["O", 0.8263, 0.882, 0.1538], ["O", 0.1233, 0.8649, 0.9967], ["O", 0.4037, 0.7989, 0.3744], ["O", 0.1541, 0.9655, 0.4003]]}, "structure_after_r2scan": {"lattice_angstrom": [[11.381, 0.024, -0.022], [0.024, 11.243, -0.174], [-0.022, -0.174, 10.971]], "sites_fractional": [["O", 0.868, 0.0193, 0.3908], ["Ti", 0.6291, 0.3342, 0.3002], ["Ti", 0.9528, 0.5156, 0.9665], ["Ti", 0.0127, 0.0865, 0.6347], ["Ti", 0.8409, 0.5379, 0.2554], ["O", 0.4899, 0.3045, 0.4121], ["O", 0.0328, 0.0276, 0.1776], ["O", 0.2863, 0.3056, 0.9245], ["Ti", 0.4856, 0.3992, 0.5503], ["O", 0.1619, 0.3835, 0.4162], ["O", 0.5765, 0.2062, 0.6313], ["Zn", 0.9925, 0.1278, 0.3291], ["Ti", 0.3781, 0.1724, 0.3044], ["O", 0.715, 0.2778, 0.158], ["O", 0.7329, 0.2704, 0.8331], ["O", 0.507, 0.2277, 0.2037], ["O", 0.9901, 0.5367, 0.3162], ["O", 0.5964, 0.8838, 0.2456], ["O", 0.2662, 0.2231, 0.1998], ["Ti", 0.499, 0.0731, 0.6641], ["Ti", 0.6624, 0.7682, 0.156], ["Ti", 0.3994, 0.6876, 0.5088], ["Ti", 0.9041, 0.7558, 0.62], ["Ti", 0.5837, 0.2287, 0.0647], ["O", 0.6609, 0.6127, 0.0347], ["O", 0.6718, 0.8407, 0.989], ["Zn", 0.0324, 0.318, 0.8136], ["O", 0.1454, 0.148, 0.9947], ["O", 0.5413, 0.6992, 0.8172], ["Ti", 0.4019, 0.6088, 0.8146], ["O", 0.2814, 0.8231, 0.1534], ["Ti", 0.0043, 0.7682, 0.9233], ["O", 0.4504, 0.8928, 0.0342], ["O", 0.0349, 0.7818, 0.292], ["O", 0.9342, 0.9409, 0.6281], ["O", 0.275, 0.1567, 0.4459], ["Zn", 0.1974, 0.7439, 0.7075], ["O", 0.0187, 0.2617, 0.2065], ["Zn", 0.8757, 0.8379, 0.3156], ["O", 0.5569, 0.3763, 0.9987], ["Ti", 0.701, 0.6728, 0.8818], ["O", 0.2878, 0.7378, 0.8698], ["Ti", 0.034, 0.0342, 0.0163], ["Ti", 0.6065, 0.8315, 0.6896], ["O", 0.8683, 0.6706, 0.9363], ["O", 0.7146, 0.0192, 0.8525], ["O", 0.509, 0.6982, 0.1699], ["O", 0.5092, 0.9441, 0.7828], ["Ti", 0.7865, 0.9686, 0.0278], ["Ti", 0.1453, 0.2875, 0.1099], ["O", 0.2228, 0.6291, 0.3844], ["O", 0.7079, 0.5277, 0.8094], ["O", 0.3713, 0.1634, 0.7469], ["O", 0.3376, 0.643, 0.6624], ["O", 0.544, 0.4614, 0.2285], ["Ti", 0.7983, 0.9765, 0.5276], ["O", 0.0746, 0.6228, 0.9925], ["O", 0.6539, 0.4134, 0.6021], ["O", 0.6429, 0.9647, 0.5984], ["O", 0.8637, 0.4676, 0.0999], ["O", 0.2806, 0.9867, 0.8946], ["O", 0.8126, 0.8108, 0.4923], ["O", 0.7753, 0.6868, 0.2521], ["O", 0.2559, 0.8192, 0.5581], ["O", 0.8813, 0.1241, 0.004], ["O", 0.4571, 0.4485, 0.7552], ["O", 0.5339, 0.7481, 0.5727], ["Ti", 0.2599, 0.9848, 0.5181], ["Ti", 0.1438, 0.5034, 0.3134], ["Ti", 0.5252, 0.5398, 0.0922], ["O", 0.1639, 0.034, 0.6425], ["O", 0.7111, 0.2278, 0.4098], ["O", 0.9293, 0.4609, 0.8073], ["O", 0.0422, 0.1772, 0.4983], ["O", 0.7505, 0.7732, 0.7407], ["O", 0.8647, 0.3424, 0.6005], ["Ti", 0.1897, 0.2745, 0.5265], ["Ti", 0.5539, 0.9773, 0.9501], ["Ti", 0.2923, 0.8559, 0.9837], ["Zn", 0.6032, 0.3885, 0.8303], ["O", 0.6513, 0.0652, 0.0638], ["O", 0.3344, 0.3485, 0.5899], ["O", 0.1924, 0.453, 0.1583], ["O", 0.1537, 0.3019, 0.6949], ["O", 0.8619, 0.6007, 0.6034], ["O", 0.9199, 0.915, 0.9346], ["O", 0.7498, 0.4442, 0.3376], ["O", 0.2417, 0.5067, 0.8184], ["O", 0.3957, 0.5641, 0.9886], ["O", 0.4188, 0.0088, 0.5433], ["Ti", 0.1391, 0.7698, 0.4194], ["Ti", 0.3201, 0.1441, 0.8992], ["Ti", 0.2986, 0.3674, 0.7665], ["Zn", 0.226, 0.5314, 0.0015], ["O", 0.0348, 0.7559, 0.7646], ["O", 0.3951, 0.0207, 0.2714], ["O", 0.8127, 0.1221, 0.6332], ["O", 0.4726, 0.13, 0.962], ["O", 0.0385, 0.7304, 0.5337], ["O", 0.0469, 0.3713, 0.9851], ["Ti", 0.4336, 0.8508, 0.2354], ["Ti", 0.8111, 0.1375, 0.8183], ["O", 0.4563, 0.5375, 0.4791], ["O", 0.9823, 0.1514, 0.7883], ["Ti", 0.7256, 0.2583, 0.5658], ["Zn", 0.1362, 0.8933, 0.2076], ["Ti", 0.8122, 0.4735, 0.678], ["Zn", 0.8758, 0.281, 0.1071], ["O", 0.8132, 0.8918, 0.1612], ["O", 0.1161, 0.8753, 0.0041], ["O", 0.3964, 0.7889, 0.3757], ["O", 0.1696, 0.9391, 0.3875]]}, "run_times": ["r²SCAN and HSE06 on the channel in our DFT code, 2 runs (3 to 12 atoms): 22 to 28 s each on 16 vCPUs (AMD EPYC, Intel Xeon).", "melt and quench of the film with PET-MAD, 16 runs (138 atoms): 922 to 3,727 s each on 4 vCPUs (AMD EPYC, Intel Xeon).", "relaxation of the sheet on the film with PET-MAD and D3, 16 runs (174 atoms): 472 to 1,337 s each on 4 vCPUs (AMD EPYC).", "r²SCAN+rVV10 relaxation of the stack in our DFT code, 15 runs (174 atoms): 68 to 162 s each on 16 vCPUs (AMD EPYC, Intel Xeon).", "melt, quench and vibrations of the glass with PET-MAD, on its energy's gradient, 6 runs (112 atoms): 3,779 to 4,234 s each on 4 vCPUs (AMD EPYC).", "r²SCAN relaxation of the glass in our DFT code, 6 runs (112 atoms): 154 to 722 s each on 16 vCPUs (AMD EPYC).", "levels of the glass in our DFT code, once with HSE06 and twice with dielectric-dependent PBE0, 6 runs (112 atoms): 356 to 622 s each on 16 vCPUs (AMD EPYC).", "r²SCAN+rVV10 relaxation of the stack in our DFT code, with no result as it stopped with an error, 2 runs: 133 to 184 s each on 16 vCPUs (AMD EPYC)."]}